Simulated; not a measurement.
{"formula": "Sc2Cr4Si5", "space_group": "Ibam", "property": "surface energy and work function", "of": {"face": "(0 1 0)", "termination": "Si, with Cr at 0.30 Å beneath it as cut"}, "method": {"name": "r²SCAN on a slab", "program": "dft", "known_error": "In our r²SCAN tests on four faces of Fe and Ni, work functions were 0.25 to 1.0 eV too low, and Fe's mean surface energy matched measurement; other magnets' are untested."}, "notes": ["The slab was started in the crystal's magnetic order, and no other was tried at the face.", "The surface stress is rough: in our test on one face of a metal, it went from 0.8 to 1.9 N/m with the mesh and the thickness.", "The moments are sizes, for each element's outermost atoms, however deep those lie. Each is within a sphere whose radius is about 0.4 of its atom's shortest bond, so a change in that bond at the face changes the value by that alone.", "The cut breaks 21.4 Cr–Si (2.54 to 2.56 Å), 21.4 Sc–Cr (3.11 Å) and 10.7 Sc–Si (2.75 Å) bonds per nm², for the two new faces together.", "The slab is bare and stoichiometric. A learned potential (PET-OMat) chose its cut and starting positions, from which r²SCAN relaxed it. A reconstruction may have been missed, and no other thickness was tried.", "The remaining notes are on the crystal's structure and ground state.", "r²SCAN puts the magnetic metals Cr, Fe and Co too low in energy beside many of their compounds, so one that has been made can seem unstable, most of all where that element is among its competing phases.", "r²SCAN can give a metal moments that are too large, or that the real one lacks, and can choose the wrong order."], "caution": "The crystal's structure or ground state is in some doubt; see the notes after the results.", "values": {"surface_energy_J_per_m2": 1.85, "work_function_eV": 5.09, "tensile_surface_stress_averaged_over_directions_N_per_m": 0.4, "outer_atoms_move_out_from_slab_middle_A": {"Si": 0.08}, "moment_within_spheres_of_topmost_atoms_μB": {"Cr": 2.55}, "their_moment_within_spheres_in_the_crystal_μB": {"Cr": 1.81}}, "structure": {"cell": {"a": 7.591, "b": 16.163, "c": 4.931}, "sites": [["Sc", "8j", 0.12, 0.1417, 0], ["Cr", "8g", 0, 0.309, 0.25], ["Cr", "8j", 0.2448, 0.4382, 0], ["Si", "4a", 0, 0, 0.25], ["Si", "8j", 0.0773, 0.5632, 0], ["Si", "8j", 0.2043, 0.7905, 0]], "relaxed_in": "r²SCAN", "starting_structure": "a calculated one from the Materials Project", "slab": {"atoms": 44, "thickness_A": 16.2, "surface_cell": {"a": 4.93, "b": 7.59, "gamma": 90.0}}}, "ground_state": {"method": "r²SCAN", "program": "dft", "energy_above_hull_meV_per_atom": 3, "magnetic_order": "antiferromagnetic"}, "notes_on_the_results": {"notes": ["The remaining notes are on the crystal's structure and ground state.", "In its magnetic order, a distortion shifts atoms by up to 0.01 Å, which is averaged out in the structure that is given."]}, "run_times": {"this_property": ["The learned potential PET-OMat, first guess at the structure, which DFT may not use (22 atoms): 8 s on 4 vCPUs (AMD EPYC).", "The learned potential PET-OMat, screening and relaxations of candidate slabs, 5 runs: from 40 s (at most 96 atoms, 1 face) to 3.7 min (at most 96 atoms, 12 faces) on 16 vCPUs, summing to 9.8 min.", "r²SCAN relaxation in a fixed cell, 4 runs (spin-polarised, cell with vacuum): from 3.3 min (44 atoms, 32 k-points, 7 steps) to 25 min (88 atoms, 24 k-points, 7 steps) on 16 vCPUs, summing to 37 min.", "r²SCAN single point, 8 runs (spin-polarised): from 2.3 min (22 atoms, 576 k-points) to 28 min (44 atoms, 440 k-points) on 16 vCPUs (Intel Xeon), summing to 81 min.", "Together these used 34 vCPU-hours.", "These runs were for 4 cuts of its faces together."]}}